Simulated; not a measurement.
{"formula": "Rh2CrIn", "space_group": "Fm-3m", "property": "altermagnetism and spin splitting", "method": {"name": "r²SCAN", "program": "dft", "known_error": "Its classing of a given order agreed with a second analysis for all 137 antiferromagnets in our tests, so it is as sure as the calculated order and structure."}, "notes": ["In the calculated order, spins are opposed in half of the Cr–Cr pairs at 4.41 Å and in all at 6.24 Å. The real crystal's pattern can be another.", "The remaining notes are on the crystal's structure and ground state.", "r²SCAN puts the magnetic metals Cr, Fe and Co too low in energy beside many of their compounds, so one that has been made can seem unstable, most of all where that element is among its competing phases.", "r²SCAN can give a metal moments that are too large, or that the real one lacks, and can choose the wrong order."], "structure": {"cell": {"a": 6.242}, "sites": [["Rh", "8c", 0.25, 0.25, 0.25], ["Cr", "4a", 0, 0, 0], ["In", "4b", 0.5, 0.5, 0.5]], "relaxed_in": "r²SCAN", "starting_structure": "a calculated one from the Alexandria database"}, "values": {"is_altermagnet": false, "largest_spin_moment_within_a_sphere_μB": 3.16}, "ground_state": {"method": "r²SCAN", "program": "dft", "energy_above_hull_meV_per_atom": 17, "magnetic_order": "antiferromagnetic"}, "notes_on_the_results": {"notes": ["It isn't an altermagnet, since a translation takes one spin's atoms to the other's, which makes the two spins' bands the same at every k-point. None of the orders that were searched is one."]}}